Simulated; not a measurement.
{"formula": "KFeHfS3", "space_group": "P2_1/m", "property": "electric field gradients and quadrupole couplings", "method": {"name": "r²SCAN", "program": "dft", "known_error": "In our tests on 74 crystals, none a known magnet or with a U, 83 quadrupole couplings lay typically 10% from the measured ones, but small ones can be far off, and in four salts with nearly degenerate d orbitals Fe's Mössbauer splittings were mostly 1.6 to 3 times too large."}, "notes": ["The gradients are for atoms at rest. Vzz is the tensor's principal value of largest size. A coupling is the size of eQVzz/h, for the isotope's tabulated quadrupole moment Q (Stone, IAEA, INDC(NDS)-0833, 2021). A site's number counts its element's sites in the structure's order.", "Spin–orbit coupling is left out, which can move the gradients at and beside Hf. In our tests it moved some heavy elements' by next to nothing, and Bi's in Bi₂Se₃ by over half.", "The gradients are those of the magnetic state, whose order, uneven filling of the orbitals or slight distortion can give a site a gradient or an asymmetry that the structure's symmetry forbids. Where it makes a site's atoms differ, the largest is given. An NQR line leaves out the hyperfine field of that order, which would split it.", "The remaining notes are on the crystal's structure and ground state.", "r²SCAN's large moments can open a gap in a chalcogenide or pnictide of Fe, Co or Ni that is really a metal, as FeSe is, though a real gap may also be over twice as wide.", "r²SCAN can choose the wrong magnetic order, or give one to a crystal that really has none.", "r²SCAN puts the magnetic metals Cr, Fe and Co too low in energy beside many of their compounds, so this crystal's energy above the hull may be too high."], "values": {"sites": {"K": {"Vzz_1e21_V_per_m2": -1.29, "asymmetry": 0.37, "Vzz_axis": "at 37° to its shortest bond (to S)", "isotope": "39K", "quadrupole_coupling_size_MHz": 1.88, "highest_NQR_line_MHz": 0.962}, "Fe": {"Vzz_1e21_V_per_m2": -8.56, "asymmetry": 0.26}, "Hf": {"Vzz_1e21_V_per_m2": 4.8, "asymmetry": 0.61, "isotope": "177Hf", "quadrupole_coupling_size_MHz": 391, "highest_NQR_line_MHz": 80.6}, "S1": {"Vzz_1e21_V_per_m2": 3.59, "asymmetry": 0.43, "isotope": "33S", "quadrupole_coupling_size_MHz": 6.02, "highest_NQR_line_MHz": 3.1}, "S2": {"Vzz_1e21_V_per_m2": -1.44, "asymmetry": 0.29, "isotope": "33S", "quadrupole_coupling_size_MHz": 2.42, "highest_NQR_line_MHz": 1.23}, "S3": {"Vzz_1e21_V_per_m2": -2.53, "asymmetry": 0.21, "isotope": "33S", "quadrupole_coupling_size_MHz": 4.25, "highest_NQR_line_MHz": 2.14}}}, "structure": {"cell": {"a": 8.456, "b": 3.714, "c": 9.185, "beta": 112.38}, "sites": [["K", "2e", 0.2238, 0.25, 0.246], ["Fe", "2e", 0.0928, 0.25, 0.6089], ["Hf", "2e", 0.6899, 0.25, 0.1596], ["S", "2e", 0.1176, 0.25, 0.8678], ["S", "2e", 0.5299, 0.25, 0.8522], ["S", "2e", 0.792, 0.25, 0.4653]], "relaxed_in": "r²SCAN", "starting_structure": "a calculated one from the Alexandria database"}, "ground_state": {"method": "r²SCAN", "program": "dft", "energy_above_hull_meV_per_atom": 23, "magnetic_order": "antiferromagnetic"}, "run_times": {"this_property": ["r²SCAN single point with electric field gradients (12 atoms, 168 k-points, spin-polarised): 59 s on 16 vCPUs (Intel Xeon)."]}}